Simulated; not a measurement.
{"formula": "Ba5Ta4O15", "space_group": "P-3m1", "property": "Bader charges", "method": {"name": "r²SCAN, with Bader's analysis of the density", "program": "our DFT code", "known_error": "In our tests on over 100 crystals, our DFT code's and VASP's mean charges of an element differed by 0.01 e in the median, and by about 0.3 e at most, in perchlorates, where our DFT code's match a calculation with all the electrons."}, "notes": ["Sites are numbered by element in the order of the structure's list, and are given only where an element's atoms differ by 0.05 e or more.", "A Bader charge is not an oxidation state: in a salt it's usually smaller, and in an alloy it also counts how the atoms share the space.", "Our own script averages the atoms' charges, and gives any maximum of the density on a bond between two like atoms of a non-metal or metalloid to those atoms.", "The values leave out spin–orbit coupling.", "The remaining notes are on the crystal's structure and ground state.", "In a wide-gap oxide of Ti, V, Nb, Ta, Mo or W, the gap in r²SCAN is typically 0 to 15% below the measured edge of absorption, by our tests.", "With spin–orbit coupling a gap in r²SCAN is usually too narrow, so it needn't be nearer the real one than the gap without."], "structure": {"cell": {"a": 5.8, "c": 11.849}, "sites": [["Ba", "1a", 0, 0, 0], ["Ba", "2d", "1/3", "2/3", 0.2114], ["Ba", "2d", "1/3", "2/3", 0.5679], ["Ta", "2c", 0, 0, 0.3137], ["Ta", "2d", "1/3", "2/3", 0.8962], ["O", "3e", 0.5, 0, 0], ["O", "6i", 0.1633, 0.8367, 0.3859], ["O", "6i", 0.1689, 0.8311, 0.8093]], "relaxed_in": "r²SCAN", "starting_structure": "a measured one from the Crystallography Open Database"}, "values": {"mean_charges_e": {"Ba": 1.61, "Ta": 2.93, "O": -1.32}, "charges_of_unlike_sites_e": {"Ta1": 2.88, "Ta2": 2.97, "O1": -1.37, "O2": -1.27, "O3": -1.34}, "mean_basin_volumes_Å3": {"Ba": 21.7, "Ta": 9.3, "O": 13.3}}, "ground_state": {"method": "r²SCAN", "program": "our DFT code", "energy_above_hull_meV_per_atom": 0, "magnetic_order": "none"}, "run_times": {"this_property": ["Our DFT code, r²SCAN single point with Bader charges (24 atoms, 196 k-points): 7 s on 16 vCPUs (AMD EPYC)."]}}